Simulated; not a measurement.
{"film": "amorphous In–Zn oxide (In:Zn = 5:1)", "defect": "one added O", "series": "Added O atoms in amorphous In–Zn oxide (In:Zn = 5:1), from site to site", "method": "Plane-wave PAW DFT in our DFT code, at the one k-point (¼, ¼, ¼) and at the film's own fixed lattice. r²SCAN found the structures, with the middle of a smooth cutoff at 330 eV in the searches and then at 540 eV. HSE06, DD-PBE0 and HISS are single points at those structures, at 510 eV. DD-PBE0 has 1/ε∞ = 0.244 of exact exchange, by the film's calculated ε∞, and HISS is a double range-separated hybrid. An even number of electrons was relaxed without spin, and then tested for a lower magnetic state in r²SCAN, but in the hybrids only at a peroxide's saddles with a narrow gap. \"HSE06, relaxed\" is no single point, but has each structure converged again in HSE06. At each charge DFT relaxed starting structures about the site. Where a first round of those gave a form of the wanted sort, with an even number of electrons, a learned potential proposed more. The lowest form of that sort was taken, which needn't be the lowest in the cell. Where hops were searched, it then settled, step by step, into any lower minimum that it reaches with its charge kept, either over less than 0.2 eV or, if that minimum is no hop away, by a way no higher than its lowest hop. The film wasn't annealed about it. At −2 the added O is an oxide ion like the rest, and is taken to be the one that is left over when all O are matched to the perfect film's sites by the least movement. At 0 two O are bonded, as a peroxide. The first starts lay within about 3.5 Å of the chosen O, and were followed wherever they relaxed to. The charge −1, which has one hole within 4.2 Å of the added O, was searched from their forms. A single hole counts as trapped if two atoms have at least 0.45 of its spin in r²SCAN, by Hirshfeld's moments. r²SCAN tends to spread a hole, and to distort the film too little about it. It may find none where a hybrid would, and the hybrids' single points may bind one too weakly. That, or a missed form, would make the correlation energy U too low. So a hole was also relaxed in HSE06 directly, with the metals pushed back from one O near the defect, and the spin set there. It began from r²SCAN's lowest minimum, or from the form with no hole, and r²SCAN's starts may include its result. In \"HSE06, relaxed\", levels and comparisons between sites take the lower of the two forms, unless that hole went over 4.2 Å away. Where it's over 0.1 eV the lower, those comparisons leave out the other methods' values that involve this charge, as a film's means always do. They leave out those values in every method where HSE06's hole didn't stay at the defect, and r²SCAN's lies over 0.2 eV above one that spread or went elsewhere. A formation energy has the Fermi level at the same method's conduction edge, counts O from ½O₂ at rest, and has Kumagai and Oba's correction for a charge's images. A level (q/q′) is the Fermi level at which those charges' lowest forms tie. Unless they say otherwise, levels are counted from the same method's conduction edge in the perfect cell, with its atoms at rest, so a positive one is in the band. The valence edge is that cell's highest filled level, and a level under it means that the holes would rather be in the band. Two charges' forms may lie at different places, and what is calculated from both then includes the energy of that move. The edges are from a 2×2×2 mesh through Γ. Electrons that spread over more than a quarter of the atoms are the band's, and give no value. Atoms' charges and spins, lengths and harmonic wavenumbers are r²SCAN's, the last with all but the defect's own atoms held. A free energy adds the ideal gases, those atoms' modes and an O₂'s spin states, less the chosen O's three modes for each O of the film that those atoms include or replace, and no other change in the film's vibrations or edges. To see whether the glass itself had relaxed, each of r²SCAN's forms was undone and relaxed, which can miss a gain. A form one hop away wasn't, and may include one. It's the end of a hop that was recorded, and others may end lower. In, Ga and Zn count as bonded to O, F or N within 2.65, 2.35 and 2.5 Å, and to Cl within 0.35 more. Two anions are bonded within 2.1 Å, or 2.3 with Cl. A metal's count of O leaves out an added O₂. Its bond to O is broken or made if it passes that length by 0.15 Å on both sides. Coordinates are in Å from the middle of the defect's anions, or from the O that has most of a lone hole, as are a form's distances to the chosen site and to other forms. The film's change leaves out any atom that is added or taken out, with its bonds.", "film's_making": "The film is modelled by 7 cubic, periodic and stoichiometric cells of 174 atoms, with no surface and no hydrogen of their own. A learned potential cooled each from a melt, at 30 K/ps from 1,900 to 700 K, at no pressure. Most compositions were cooled more slowly, but those like this one then tend to crystallise. 1 more of this film's cells was dropped for beginning to crystallise. r²SCAN relaxed the cells to zero pressure, though a cube keeps a shear stress of about 1 GPa, and aged them: it put a vacancy (neutral, and +2) or a proton at each O, or a hydride beside each metal atom, relaxed, undid that and relaxed again, and kept any form that was over 0.04 eV lower with no O–O or metal–metal bond. A wider search can still find lower ones. A sputtered or ALD film isn't made so, and its structure may differ.", "known_errors": "At 30 sites of ten such defects in three compositions, r²SCAN's search was repeated with up to twice the starts and other random shakes. Of their 55 forms, 51 kept their energy within 0.05 eV. The other four differed by 0.3 to 0.5 eV (20 to 35% of r²SCAN's mean gap), two each way, so a search can miss a lower form. In cells four times as large, relaxed again in r²SCAN at the lower cutoff and with no new search, 55 formation energies moved by 0.13 eV, and 39 levels by 0.12 (root mean squares; both about 9% of that gap). Those of charged added O, of two holes and of two trapped electrons moved by up to 0.5. At the same structures, 16 r²SCAN levels differed in VASP by 0.04 eV, and 47 formation energies by 0.08 (root mean squares; 3 and 6% of that gap). From each method's conduction edge, 27 two-electron levels of added O, and of N, F or Cl in an O's place, lay on average 0.60 eV higher in r²SCAN than in the RPA with G₀W₀'s edge, and 0.42 higher in HSE06 (20 and 14% of G₀W₀'s gap). DD-PBE0's and HISS's differed from the RPA's by 2 and 4% of it (root mean squares).", "lab_check": "No energy or level of this defect in an amorphous film was compared with a measurement, so those and their trends with composition are unchecked. We found no sound measured energy of a peroxide of In, Ga or Zn. In crystals, the enthalpies of making Li₂O₂, SrO₂ and BaO₂ from their metals' oxides and O₂ were compared with measured ones, at 298 K and with r²SCAN's harmonic modes. HSE06's were too high by 0.29 eV for each added O (a root mean square; 49% of their size), which misses our bar of 0.2 eV, DD-PBE0's by 49%, HISS's by 41% and r²SCAN's by 27%. HSE06's changes between metals were off by 17% of the measured changes, within our bar of 50%. HSE06's gap of amorphous InGaZnO₄ is 21% under measured ones, and DD-PBE0's and HISS's are 8 to 9% over.", "cell": {"atoms": "In60 Zn12 O102", "side_Å": 13.24, "film's_density_g/cm³": 6.63}, "site": "cell 5, site 143, an O that was chosen at random, apart from its cell's others, though its defect then led to a lower form of the cell", "cell's_gap_eV": {"r²SCAN": 0.87, "HSE06": 1.91, "DD-PBE0": 2.54, "HISS": 2.81, "HSE06, relaxed": 1.97}, "calculated_static_permittivity_in_the_correction": 15.4, "charges": [{"charge": "0", "starting_structures": "49", "it_is": "a peroxide ion", "bonds": ["O–O at 1.474 Å"], "its_anions": [{"atom": "O", "its_metals_(and_how_many_O_each_has)": "Zn at 2.02 Å (4 O), Zn at 2.04 Å (4 O), In at 2.26 Å (6 O)", "Bader_charge_e": -0.7}, {"atom": "O", "its_metals_(and_how_many_O_each_has)": "In at 2.14 Å (5 O), In at 2.15 Å (6 O)", "Bader_charge_e": -0.7}], "from_the_chosen_site_Å": 3.63, "film's_change": {"furthest_move": "O by 1.68 Å", "move_over_0.5_Å": "8 O and 2 In", "bonds_broken": "7 In–O and 1 Zn–O", "bonds_made": "5 In–O and 1 Zn–O"}, "atoms_within_3.5_Å_xyz": "O -0.55 -0.02 0.49; O 0.55 0.02 -0.49; Zn -0.36 1.94 1.05; Zn -0.34 -1.70 1.58; In -0.21 0.11 -2.50; In 2.30 -1.08 0.08; In -2.66 0.21 -0.30; O -2.03 -1.31 -1.74; O -1.89 1.39 -1.89; O 1.23 -2.64 1.04; O 1.09 1.95 2.24; O -2.42 2.17 0.72; O -0.24 -0.95 3.27; O -0.08 3.41 -0.23; O 1.04 1.93 -2.69", "its_own_atoms'_wavenumbers_cm⁻¹": [898, 533, 441, 367, 273, 188], "formation_energy_eV": {"r²SCAN": 0.93, "HSE06": 1.03, "DD-PBE0": 1.03, "HISS": 0.94, "HSE06, relaxed": 1.0}, "to_add_for_a_free_energy_eV": {"against": "0.2 bar of O₂", "100 °C": 0.38}}, {"charge": "−1", "starting_structures": "14", "its_anions": [{"atom": "O", "its_metals_(and_how_many_O_each_has)": "Zn at 1.94 Å (4 O), Zn at 1.96 Å (4 O), In at 2.07 Å (6 O)", "Bader_charge_e": -0.96, "spin": 0.53}], "atoms_with_at_least_0.1_of_the_hole's_spin": [{"atom": "O", "its_metals_(and_how_many_O_each_has)": "Zn at 1.94 Å (4 O), Zn at 1.96 Å (4 O), In at 2.07 Å (6 O)", "Bader_charge_e": -0.96, "spin": 0.53, "is_the_defect's_own_atom": true}, {"atom": "O", "its_metals_(and_how_many_O_each_has)": "Zn at 1.95 Å (4 O), In at 2.08 Å (5 O), In at 2.09 Å (6 O)", "Bader_charge_e": -1.09, "spin": 0.35, "from_the_first_Å": 2.26, "is_the_defect's_own_atom": false}], "from_the_chosen_site_Å": 4.89, "film's_change": {"furthest_move": "O by 1.12 Å", "move_over_0.5_Å": "6 O and 3 In", "bonds_broken": "5 In–O and 2 Zn–O", "bonds_made": "4 In–O and 1 Zn–O"}, "atoms_within_3.5_Å_xyz": "O 0.00 0.00 0.00; Zn 1.30 1.42 -0.20; Zn 0.50 -1.64 0.94; In -1.75 0.10 -1.10; O 1.75 -0.03 -1.43; O -2.33 -0.39 1.07; O 0.45 -0.84 2.70; O -0.84 1.20 -2.67; O -0.81 -2.98 0.29; O 2.32 1.67 1.32; O -2.16 2.32 -0.45; O -1.26 -1.43 -2.62; O 2.14 -2.46 0.44; In 0.84 -0.02 -3.31; O 1.00 3.15 -1.08", "formation_energy_eV": {"r²SCAN": 0.18, "HSE06": 0.28, "DD-PBE0": 0.0, "HISS": -0.5, "HSE06, relaxed": 0.22}, "of_which_the_images'_correction_in_r²SCAN_eV": 0.09, "the_hole_as_it_relaxed_in_HSE06_directly,_with_that_method's_lengths_and_spins": {"its_anions": [{"atom": "O", "its_metals_(and_how_many_O_each_has)": "Zn at 1.96 Å (4 O), Zn at 1.98 Å (4 O), In at 2.08 Å (6 O)", "spin": 0.59}], "atoms_with_at_least_0.1_of_the_hole's_spin": [{"atom": "O", "its_metals_(and_how_many_O_each_has)": "Zn at 1.96 Å (4 O), Zn at 1.98 Å (4 O), In at 2.08 Å (6 O)", "spin": 0.59, "is_the_defect's_own_atom": true}, {"atom": "O", "its_metals_(and_how_many_O_each_has)": "Zn at 1.96 Å (4 O), In at 2.08 Å (5 O), In at 2.08 Å (5 O)", "spin": 0.33, "from_the_first_Å": 2.21, "is_the_defect's_own_atom": false}], "from_the_chosen_site_Å": 4.86, "from_the_other_charges'_forms_Å": {"0": 1.3, "−2": 0.5}, "film's_change": {"furthest_move": "O by 1.12 Å", "move_over_0.5_Å": "6 O and 3 In", "bonds_broken": "5 In–O and 2 Zn–O", "bonds_made": "4 In–O"}, "formation_energy_eV": {"HSE06, relaxed": 0.22}}}, {"charge": "−2", "starting_structures": "48", "it_is": "an oxide ion", "its_anions": [{"atom": "O", "its_metals_(and_how_many_O_each_has)": "Zn at 1.91 Å (4 O), Zn at 1.92 Å (4 O), In at 2.04 Å (6 O)", "Bader_charge_e": -1.25}], "from_the_chosen_site_Å": 5.26, "film's_change": {"furthest_move": "Zn by 1.34 Å", "move_over_0.5_Å": "1 Zn, 10 O and 4 In", "bonds_broken": "4 In–O and 4 Zn–O", "bonds_made": "7 In–O and 1 Zn–O"}, "atoms_within_3.5_Å_xyz": "O 0.00 0.00 0.00; Zn 1.45 1.13 -0.51; Zn 0.79 -1.68 0.49; In -1.52 -0.05 -1.36; O -2.39 -0.56 0.82; O 2.07 -0.21 -1.77; O 0.82 -1.14 2.39; O -1.82 2.12 -0.71; In -1.12 -0.61 2.83; O -0.58 -3.11 0.06; O 2.64 1.53 0.89; O -0.62 1.01 -3.03; In -1.85 2.34 1.36; O -0.89 -1.62 -2.85; O 1.20 2.95 -1.40", "its_own_atoms'_wavenumbers_cm⁻¹": [604, 517, 305], "highest_filled_Kohn–Sham_level,_where_it's_over_the_valence_edge_and_lies_at_the_defect,_from_the_conduction_edge_eV": {"r²SCAN": -0.07, "HSE06": -1.06, "DD-PBE0": -1.69, "HISS": -1.95, "HSE06, relaxed": -1.13}, "formation_energy_eV": {"r²SCAN": 0.2, "HSE06": -0.01, "DD-PBE0": -0.57, "HISS": -1.38, "HSE06, relaxed": -0.1}, "of_which_the_images'_correction_in_r²SCAN_eV": 0.4, "to_add_for_a_free_energy_eV": {"against": "0.2 bar of O₂"}}], "between_the_charges'_forms_in_r²SCAN_Å": {"0 and −1": 1.4, "0 and −2": 1.8, "−1 and −2": 0.4}, "levels_from_the_conduction_edge_eV": {"(0/−2)": {"r²SCAN": -0.36, "HSE06": -0.52, "DD-PBE0": -0.8, "HISS": -1.16, "HSE06, relaxed": -0.55}, "(0/−1)": {"r²SCAN": -0.75, "HSE06": -0.75, "DD-PBE0": -1.03, "HISS": -1.44, "HSE06, relaxed": -0.78}, "(−1/−2)": {"r²SCAN": 0.02, "HSE06": -0.29, "DD-PBE0": -0.57, "HISS": -0.88, "HSE06, relaxed": -0.32}}, "those_levels_over_the_valence_edge_eV": {"(0/−2)": {"r²SCAN": 0.51, "HSE06": 1.39, "DD-PBE0": 1.74, "HISS": 1.65, "HSE06, relaxed": 1.42}, "(0/−1)": {"r²SCAN": 0.12, "HSE06": 1.15, "DD-PBE0": 1.51, "HISS": 1.37, "HSE06, relaxed": 1.19}, "(−1/−2)": {"r²SCAN": 0.89, "HSE06": 1.62, "DD-PBE0": 1.96, "HISS": 1.93, "HSE06, relaxed": 1.65}}, "correlation_energy_U,_the_second_electron's_level_less_the_first's_eV": {"r²SCAN": 0.77, "HSE06": 0.46, "DD-PBE0": 0.45, "HISS": 0.56, "HSE06, relaxed": 0.46}, "stablest_of_these_charges_at_the_conduction_edge,_before_any_hop": {"r²SCAN": "−1", "HSE06": "−2", "DD-PBE0": "−2", "HISS": "−2", "HSE06, relaxed": "−2"}, "those_methods_agree_on_it": false, "notes": ["Adding this defect and undoing it lowered the cell by 0.45 eV in r²SCAN, so the search began again from the lower cell, in which the chosen O may have moved, and all values are counted from that.", "At charge 0, a lower form was kept from the search before that. Its film's change may include the difference between the two cells.", "At charge −2, this is the form into which it settled while its hops were searched, 0.08 eV under the first search's lowest in r²SCAN.", "At charge 0, the film doesn't go back once the defect is undone, but in r²SCAN stays 0.45 eV over where it began.", "At charge −1, the film doesn't go back once the defect is undone, but in r²SCAN stays 0.24 eV over where it began.", "At charge −2, in r²SCAN, the highest filled level lies over the conduction edge or within 0.3 eV of it, so in a larger cell the band may take its electrons.", "At charge −2, the film doesn't go back once the defect is undone, but in r²SCAN stays 0.19 eV over where it began."], "note_on_the_runs": "A run of rough relaxations has up to four, with the time of all and the steps of the longest.", "run_times": ["rough r²SCAN relaxations of a search, in our DFT code, 83 runs (174 to 175 atoms): 83 to 2,798 s each on 4 vCPUs (AMD EPYC, Intel Xeon).", "relaxations with a learned potential, and not DFT, 4 runs (175 atoms): 4 to 9 s each on one shared H100.", "r²SCAN relaxation and single point, in our DFT code, 13 runs (174 to 175 atoms): 166 to 663 s each on 8 vCPUs (AMD EPYC, Intel Xeon).", "single points in HSE06, DD-PBE0, HISS, with the search for lower states, in our DFT code, 7 runs (174 to 175 atoms): 38 to 148 s each on one H100.", "HSE06 relaxation and single point, in our DFT code, 9 runs (174 to 175 atoms): 21 to 66 s each on one H100.", "r²SCAN force constants by finite differences, in our DFT code, 5 runs (174 to 175 atoms): 232 to 1,128 s each on 8 vCPUs (AMD EPYC, Intel Xeon).", "the molecule O₂ in each method, in our DFT code (2 atoms): 76 s on one H200.", "rough r²SCAN relaxations of a search, in our DFT code (174 atoms): 108 s on 8 vCPUs (AMD EPYC).", "single points in r²SCAN, HSE06, DD-PBE0, HISS, with the search for lower states, in our DFT code (174 atoms): 136 s on one H100.", "single points in HSE06, with the search for lower states, in our DFT code (174 atoms): 47 s on one H100."]}